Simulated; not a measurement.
{"title": "H₂O breaking the Si–O back bond of (*O)₂Si(OH)₂, on amorphous SiO₂ with 4.1 OH per nm² (after 1 H₂O), at site 1", "sort": "cleavage of a back bond", "process": "chemical etching, by neutral molecules or atoms in a vacuum, with no ions, light or solvent", "equation": "(*O)₂Si(OH)₂ + H₂O(g) → (*O)Si(OH)₃ + *OH", "notation": "A star marks an atom that is bound to the rest of the solid, a dot a dangling bond, and (g) one molecule or atom in the gas.", "surface": "amorphous SiO₂ with 4.1 OH per nm². The surface had already been through (*O)₃Si(OH) + H₂O(g) → (*O)₂Si(OH)₂ + *OH. Each earlier step gave the lowest such product that a search found, whatever its barrier. The values are those of this slab's site 1 alone, and a glass's other sites can differ widely, even with the same formula.", "molecules": ["H₂O, water"], "series": [{"series": "A molecule breaks one of a surface atom's bonds (the proton's relay: none; the surface: amorphous SiO₂ with 4.1 OH per nm²; the site: 1; the bond: to *O (a back bond); the atom's end groups: (OH)₂; the atom's bonds to the solid: 2; the earlier steps: 1 × H₂O)", "what_changes": "the etchant", "here": "H₂O"}, {"series": "A molecule breaks one of a surface atom's bonds (the etchant: H₂O; the surface: amorphous SiO₂ with 4.1 OH per nm²; the site: 1; the bond: to *O (a back bond); the atom's end groups: (OH)₂; the atom's bonds to the solid: 2; the earlier steps: 1 × H₂O)", "what_changes": "the proton's relay", "here": "none"}, {"series": "A molecule breaks one of a surface atom's bonds (the etchant: H₂O; the proton's relay: none; the atom's end groups: (OH)₂; the atom's bonds to the solid: 2; the earlier steps: 1 × H₂O; the kind of bond: one to the solid)", "what_changes": "the surface and its site, and where an atom has unlike bonds the one that breaks", "here": "amorphous SiO₂ with 4.1 OH per nm²; site 1; (*O)₂Si(OH)₂; bond to *O (a back bond)"}, {"series": "A molecule breaks one of a surface atom's bonds (the etchant: H₂O; the proton's relay: none; the surface: amorphous SiO₂ with 4.1 OH per nm²; the site: 1; the atom's end groups at first: (OH); the kind of bond: one to the solid; the earlier steps' gas: H₂O)", "what_changes": "the number of earlier steps on that atom", "here": "1, (*O)₂Si(OH)₂, bond to *O (a back bond)"}], "method": {"slab": "The slab was cut from a glass that the learned potential PET-MAD-S 1.6 quenched from the melt, and that r²SCAN+rVV10 relaxed to zero stress. Its lower part is held, and the cut bonds there are capped with H or OH. That potential chose which silanols to condense, and annealed the top, and r²SCAN+rVV10 then chose among several forms. For this record DFT relaxed all but the 34 held atoms of the slab's 104 (Si₂₉H₁₄O₆₁), in a periodic cell of 12.05 by 12.04 Å at 91° (1.45 nm²) that is 25 Å high. The cell's sides and the held atoms' places were set beforehand, with our DFT code, another plane-wave PAW code.", "dft": "Plane-wave PAW DFT in VASP 6.6.1, with a cutoff of 500 eV, the Γ point alone, Gaussian smearing of 0.01 eV and a dipole correction. Each gas is one molecule in a box, at the same cutoff. The PAW datasets are VASP's H_GW, O_GW_new and Si, whose projectors are applied in real space on slabs. Structures were converged on r²SCAN+rVV10's own forces, to 0.03 eV/Å unless a doubt says otherwise, by our optimiser, in which a learned potential only chooses the next point. Each energy is then a single point from a fresh start, with its total moment held at a whole number. Where a closed shell on a slab had orbitals that polarise easily, or a narrow gap, a start with opposed moments was tried too, and a triplet if that won, if the gap was narrow or, in r²SCAN+rVV10, if one atom had filled and empty levels close together. A molecule with a small gap was tried at other total moments. Other methods began from r²SCAN+rVV10's moments, and on a slab kept an open shell's total. The lowest state is given, and that search can miss a lower one. The values in HSE06-D3(BJ), rev-vdW-DF2 and RPBE are such single points on r²SCAN+rVV10's structures, and not those methods' own minima or saddles. RPBE has no dispersion term, so can put a state that dispersion binds, as it does a large adsorbed molecule, far too high. Short launches in RPBE start each run, seed its spins, and print the charges of r²SCAN+rVV10's orbitals, which they then hold still. Their energies and forces, of which VASP can warn, aren't used. HSE06's exact exchange is on VASP's coarser grid (PRECFOCK = Fast), which by an estimate puts about 1% of such cases off by 0.02 to 0.05 eV, or over 10% of a small value.", "search": "Paths were searched with the potential PET-MAD (PET-MAD-S 1.6, learned from r²SCAN without spin), with D3(BJ) added. From 2 choices of reacting atoms it relaxed 175 poses with the bonds half made, tried to climb from 25 of them to saddles, and drove the bonds from 16 other starts, and found 41 paths, repeats included. 9 of the lowest paths were then tried in DFT. The record gives one that runs downhill from the gas if there is one, and otherwise the lowest, preferring those without side reactions. Each saddle has a negative curvature in DFT, and was followed down on both sides. A lower path, or another reaction altogether, may exist. Any barrier between the gas and the path's start wasn't searched for in DFT. Beside those counts, a second search from 32 new starts, with another learned potential, offered DFT two further paths. The lowest product was also sought by a second search, from new starts.", "clusters": "A value “on a cluster” is the slab's in HSE06-D3(BJ), plus the named method's less HSE06-D3(BJ)'s on H8O5Si2, which is cut from each structure around the reacting atoms, with H on its 4 cut bonds. A gas is its own cluster. Those runs are PySCF's, all-electron and scalar-relativistic (X2C), with density fitting and no counterpoise correction. The functionals are in x2c-TZVPPall with added diffuse functions, and the VV10 and rVV10 terms are evaluated on densities that were converged without them. CCSD(T) is on restricted Hartree–Fock orbitals in x2c-TZVPPall, with a frozen core, and without the empty natural orbitals that MP2 and HSE06 hardly fill. MP2 adds those orbitals and the step to x2c-QZVPPall with diffuse functions, without extrapolating. Whatever the cluster leaves out, such as most of a molecule's binding by dispersion, stays the hybrid's. As a test of the cut, the change from r²SCAN+rVV10 to HSE06-D3(BJ) in the barrier differs by 0.00 eV between cluster and slab, or 0% of that value. In six steps of deposition, ωB97M-V's values on a cluster lay a mean 0.07 eV (6%) from its values on the whole slab in our DFT code, mostly binding more, and 0.19 eV (25%) for one adsorption.", "zero_point_terms": "They are harmonic, from the vibrations of 11 atoms at and around the reacting bonds, with all the others held. DFT's are from central differences of 0.03 Å, which soften the turning of an X–H, so that a free H₂'s or HF's reads up to about 200i cm⁻¹. "}, "known_errors": ["Where 17 saddles from the same search were set against experiments, mostly for small molecules on silicon and metals, r²SCAN+rVV10's energy from the gas was off by 0.38 eV on average (70% of their mean size), and too low in 16. Against seven measured activation energies of eliminations from silanes, halodisilanes and germanes in the gas, r²SCAN+rVV10 with zero-point terms was off by 0.18 eV on average (8%), and missed our mark on the changes between like reactions (0.28 eV off, or about 100% of their mean size). On those molecules ωB97M-V (7%) and CCSD(T) (5%) met our marks. The highest step of one atom's removal didn't predict the measured activation energies of eight whole etches of Si and SiO₂, and missed our mark. Three of those, all by halogens or their atoms, had a stage for which no path to a stable product was found, and the other five were off by 0.8 eV on average (about 80%). These checks, and any counts of repeated searches, are from calculations in our DFT code, another code. The quickest 26 of 28 steps that were searched afresh in both codes had the same sort of outcome, though in one a search found only a part of the path. Their r²SCAN+rVV10 barriers and other energies differed by a mean 0.018 eV (under 2%), and by at most 0.05 eV but for two reaction energies (0.13 and 0.28 eV), whose searches probably found different products. The other 2 weren't compared.", "In a random 44 steps with a whole barrier, a harder search from another seed moved that by a mean 0.04 eV (3%), and lowered no highest saddle by over 0.05 eV, but in two it found only a barrier 0.3 or 0.5 eV (5 or 48%) higher. Of eight with a partial or stray path, it lowered one by 1.05 eV (75% of those barriers' mean). Of 11 with no barrier, it gave a saddle in one. ", "Energies are electronic ones, extrapolated to no smearing, with no zero-point, thermal or entropy terms and no spin–orbit coupling. They hold for this slab and coverage, and the slab's size wasn't varied for this case.", "A surface that earlier steps prepared may not be in its lowest form. "], "doubts": ["This is one patch of 1.5 nm² of one glass, whose sites differ from each other and from other patches'. It has strained small rings, and hollows about 5 Å deep."], "reacting_bonds": {"mechanism_searched": "The reacting Si atom gains OH, and the O atom from which it parts gains H.", "site_and_mechanism": "directly", "bonds_to_form": ["Si74–O105", "O63–H106"], "bonds_to_break": ["O105–H106", "Si74–O63"]}, "outcome": "Two saddles were found on the path.", "values": [{"quantity": "barrier", "definition": "The energy of saddle 1 less that of the adsorbed complex. It's the path's largest rise from a minimum to a later saddle. The path itself starts 0.06 eV above the latter, and no barrier between those two was calculated.", "eV": {"r²SCAN+rVV10": 1.61, "CCSD(T) on a cluster": 1.82, "HSE06-D3(BJ)": 1.71, "rev-vdW-DF2": 1.56, "RPBE": 1.86, "ωB97M-V on a cluster": 1.73}, "agreement": "The slab's 3 methods with dispersion span 0.15 eV, or 9% of r²SCAN+rVV10's value.", "zero_point_term_to_add_eV": {"r²SCAN+rVV10": -0.06}}, {"quantity": "saddle's energy from the gas", "definition": "The energy of saddle 1 less that of the reactants apart. It's negative where the saddle lies below the gas's level.", "eV": {"r²SCAN+rVV10": 0.85, "CCSD(T) on a cluster": 1.11, "HSE06-D3(BJ)": 0.99, "rev-vdW-DF2": 0.83, "RPBE": 1.5, "ωB97M-V on a cluster": 1.01}, "agreement": "The slab's 3 methods with dispersion agree on the sign, and span 0.16 eV, or 19% of r²SCAN+rVV10's value. RPBE, without dispersion, has the same sign as r²SCAN+rVV10.", "zero_point_term_to_add_eV": {"r²SCAN+rVV10": 0.05}}, {"quantity": "reverse barrier", "definition": "The energy of saddle 1 less that of the path's end. It's the largest such rise on the way back from the path's end.", "eV": {"r²SCAN+rVV10": 1.11, "CCSD(T) on a cluster": 1.25, "HSE06-D3(BJ)": 1.16, "rev-vdW-DF2": 1.05, "RPBE": 1.55, "ωB97M-V on a cluster": 1.19}, "agreement": "The slab's 3 methods with dispersion span 0.11 eV, or 10% of r²SCAN+rVV10's value.", "zero_point_term_to_add_eV": {"r²SCAN+rVV10": -0.03}}, {"quantity": "adsorption energy", "definition": "The energy of the adsorbed complex less that of the reactants apart. It's negative where the gas binds, before it reacts. Only places near the reacting sites were searched.", "eV": {"r²SCAN+rVV10": -0.76, "CCSD(T) on a cluster": -0.71, "HSE06-D3(BJ)": -0.72, "rev-vdW-DF2": -0.73, "RPBE": -0.36, "ωB97M-V on a cluster": -0.72}, "agreement": "The slab's 3 methods with dispersion agree on the sign, and span 0.04 eV, or 5% of r²SCAN+rVV10's value. RPBE, without dispersion, has the same sign as r²SCAN+rVV10.", "zero_point_term_to_add_eV": {"r²SCAN+rVV10": 0.11}}, {"quantity": "reaction energy", "definition": "The energy of the path's end less that of the reactants apart. It's negative where the step releases energy. The product is the minimum in which this path ends, and may not be the lowest.", "eV": {"CCSD(T) on a cluster": -0.14, "HSE06-D3(BJ)": -0.18, "rev-vdW-DF2": -0.22, "RPBE": -0.05, "ωB97M-V on a cluster": -0.18}, "zero_point_term_to_add_eV": {"r²SCAN+rVV10": 0.07}}, {"quantity": "reaction energy to the lowest product found", "definition": "The same equation's energy, to the lowest product found, which another step's search on this surface had reached, and DFT relaxed again here. No path to that product was calculated. This case's series take this value. Its route or site: directly. In it Si74 is bonded to O98, O63, O102 and O105; O77 is bonded to H106 and Si69; O105 is bonded to H107 and Si74; H106 is bonded to O77. r²SCAN+rVV10 chose that product, and in RPBE the record's other one is lower.", "eV": {"r²SCAN+rVV10": -0.51, "HSE06-D3(BJ)": -0.42, "rev-vdW-DF2": -0.42}}], "rate_constants": {"about": "log₁₀ of rates in s⁻¹ over one saddle at one site, by harmonic transition-state theory. Each takes its method's energies, and r²SCAN+rVV10's quantum vibrations of the atoms that the zero-point terms cover, with those under 50 cm⁻¹ raised to that. The spread is that of the methods with dispersion. It isn't the whole error, since tunnelling, other paths, anharmonic motion and the other atoms' entropy are left out. None is given where a barrier is too low for the theory, or from a molecule that the method binds by under 3kT. They haven't been checked against measurements, and aren't rates of growth or etching.", "tables": [{"of": "From the gas over saddle 1. It's for a free site and an ideal gas at 1 Torr, and holds while adsorbed molecules mostly desorb again. None is given where they would mostly fill the site.", "rates": [{"celsius": 250, "log10_per_second": {"r²SCAN+rVV10": -6.9, "CCSD(T) on a cluster": -9.4, "HSE06-D3(BJ)": -8.2, "rev-vdW-DF2": -6.7, "RPBE": -13.1, "ωB97M-V on a cluster": -8.4}, "spread_in_decades": 2.7}, {"celsius": 600, "log10_per_second": {"r²SCAN+rVV10": -3.4, "CCSD(T) on a cluster": -5.0, "HSE06-D3(BJ)": -4.2, "rev-vdW-DF2": -3.3, "RPBE": -7.2, "ωB97M-V on a cluster": -4.4}, "spread_in_decades": 1.7}]}, {"of": "From the adsorbed complex over saddle 1. The molecule can desorb instead, so this doesn't rank gases by how readily they react.", "rates": [{"celsius": 25, "log10_per_second": {"r²SCAN+rVV10": -14.0, "CCSD(T) on a cluster": -17.7, "HSE06-D3(BJ)": -15.7, "rev-vdW-DF2": -13.3, "RPBE": -18.4, "ωB97M-V on a cluster": -16.1}, "spread_in_decades": 4.4}, {"celsius": 250, "log10_per_second": {"r²SCAN+rVV10": -2.9, "CCSD(T) on a cluster": -5.0, "HSE06-D3(BJ)": -3.9, "rev-vdW-DF2": -2.5, "RPBE": -5.4, "ωB97M-V on a cluster": -4.1}, "spread_in_decades": 2.5}, {"celsius": 600, "log10_per_second": {"r²SCAN+rVV10": 3.0, "CCSD(T) on a cluster": 1.7, "HSE06-D3(BJ)": 2.4, "rev-vdW-DF2": 3.2, "RPBE": 1.5, "ωB97M-V on a cluster": 2.3}, "spread_in_decades": 1.5}]}, {"of": "Backwards from the path's end over saddle 1.", "rates": [{"celsius": 25, "log10_per_second": {"r²SCAN+rVV10": -6.6, "CCSD(T) on a cluster": -9.0, "HSE06-D3(BJ)": -7.5, "rev-vdW-DF2": -5.6, "RPBE": -14.0, "ωB97M-V on a cluster": -7.9}, "spread_in_decades": 3.4}, {"celsius": 250, "log10_per_second": {"r²SCAN+rVV10": 1.1, "CCSD(T) on a cluster": -0.3, "HSE06-D3(BJ)": 0.6, "rev-vdW-DF2": 1.7, "RPBE": -3.1, "ωB97M-V on a cluster": 0.4}, "spread_in_decades": 2.0}, {"celsius": 600, "log10_per_second": {"r²SCAN+rVV10": 5.2, "CCSD(T) on a cluster": 4.3, "HSE06-D3(BJ)": 4.9, "rev-vdW-DF2": 5.5, "RPBE": 2.6, "ωB97M-V on a cluster": 4.7}, "spread_in_decades": 1.2}]}]}, "states": {"about": "All of these are r²SCAN+rVV10's, unless a key names another method. An atom's number is its place in the cell, and a bonded neighbour is any atom within about 1.3 times the sum of the covalent radii, which at a saddle can be a mere contact. Energies count from the surface before the step, with any arriving gas far away. An imaginary wavenumber is from DFT's curvature along a direction that the optimiser's model gave, so its size is roughly a lower limit. Stiff vibrations are the harmonic ones above 1300 cm⁻¹, of the atoms around the reacting bonds alone. A slab's gap and edges are those of the whole thin slab at its k-points, surface states and underside included, so they aren't the material's own. Where a molecule has no bound empty level, its LUMO is a state of its box. The dipole is the whole cell's, and is positive where its positive end is on top. Bader's charges are from VASP's smooth valence density, in basins that critic2 found, and in tests lay up to 0.23 e from those of our DFT code (about 6% of Si's, and 10% of H's). ", "in_order": [{"state": "the surface before the step", "is": "a minimum", "lengths_Å": {"Si74–O63": 1.63}, "stiff_vibrations_per_cm": [3512, 3830], "bonded_neighbours_Å": {"O63": "Si48 1.62, Si74 1.63", "Si74": "O77 1.61, O63 1.63, O102 1.63, O98 1.63"}, "bader_charges_e": {"O63": -1.63, "Si74": 3.24}, "gap_eV": {"r²SCAN+rVV10": 6.3, "HSE06-D3(BJ)": 7.39}, "band_edges_from_the_vacuum_eV": {"r²SCAN+rVV10": {"highest_filled": -8.05, "lowest_empty": -1.75}, "HSE06-D3(BJ)": {"highest_filled": -9.02, "lowest_empty": -1.63}}, "dipole_e_Å": -0.32, "angles_deg": {"Si74–O63–Si48": 131}}, {"state": "the arriving gas", "is": "a molecule of H₂O", "lengths_Å": {"O105–H106": 0.96}, "stiff_vibrations_per_cm": [1629, 3778, 3882], "bonded_neighbours_Å": {"O105": "H106 0.96, H107 0.96", "H106": "O105 0.96"}, "bader_charges_e": {"O105": -1.25, "H106": 0.62}, "homo_lumo_gap_eV": {"r²SCAN+rVV10": 7.19, "HSE06-D3(BJ)": 7.95}}, {"state": "the adsorbed complex", "is": "a minimum off the path, the lowest that was found with the gas whole, which may lie at another site", "energy_eV": -0.76, "lengths_Å": {"O105–H106": 0.97, "O105–H101": 1.74, "H106–O92": 1.92}, "stiff_vibrations_per_cm": [1650, 3482, 3580, 3740, 3842], "bonded_neighbours_Å": {"O92": "H93 0.96, Si71 1.64", "H101": "O100 0.98", "O105": "H107 0.97, H106 0.97", "H106": "O105 0.97"}, "bader_charges_e": {"O92": -1.46, "H101": 0.69, "O105": -1.33, "H106": 0.69, "sum over the atoms from the gas": 0.01}, "gap_eV": {"r²SCAN+rVV10": 6.1, "HSE06-D3(BJ)": 7.24}, "dipole_e_Å": -0.56}, {"state": "the path's start", "is": "a minimum", "energy_eV": -0.69, "lengths_Å": {"Si74–O105": 3.66, "O63–H106": 4.27, "O105–H106": 0.97, "Si74–O63": 1.63}}, {"state": "saddle 1", "is": "a saddle", "energy_eV": 0.85, "lengths_Å": {"Si74–O105": 1.83, "O63–H106": 1.1, "O105–H106": 1.38, "Si74–O63": 1.83}, "angles_deg": {"H106–O105–Si74": 76, "O63–Si74–O105": 75, "O105–H106–O63": 127, "Si74–O63–H106": 82}, "imaginary_wavenumber_per_cm": 703, "stiff_vibrations_per_cm": [2139, 3633, 3781, 3803], "bonded_neighbours_Å": {"O63": "H106 1.10, Si48 1.66, Si74 1.83", "Si74": "O77 1.63, O98 1.66, O102 1.69, O63 1.83, O105 1.83", "O105": "H107 0.96, Si74 1.83", "H106": "O63 1.10"}, "bader_charges_e": {"O63": -1.55, "Si74": 3.25, "O105": -1.4, "H106": 0.67, "sum over the atoms from the gas": -0.08}, "gap_eV": {"r²SCAN+rVV10": 6.2, "HSE06-D3(BJ)": 7.36}, "dipole_e_Å": -0.56}, {"state": "intermediate 1", "is": "a minimum", "energy_eV": 0.72, "lengths_Å": {"Si74–O105": 1.71, "O63–H106": 0.97, "O105–H106": 2.05, "Si74–O63": 1.92}}, {"state": "saddle 2", "is": "a saddle", "energy_eV": 0.73, "lengths_Å": {"Si74–O105": 1.69, "O63–H106": 0.97, "O105–H106": 2.05, "Si74–O63": 2.04}, "angles_deg": {"H106–O105–Si74": 82, "O63–Si74–O105": 77, "O105–H106–O63": 95, "Si74–O63–H106": 104}, "stiff_vibrations_per_cm": [3599, 3660, 3797, 3814], "bonded_neighbours_Å": {"O63": "H106 0.97, Si48 1.67, Si74 2.04", "Si74": "O77 1.65, O98 1.66, O102 1.69, O105 1.69, O63 2.04", "O105": "H107 0.96, Si74 1.69", "H106": "O63 0.97"}, "bader_charges_e": {"O63": -1.49, "Si74": 3.23, "O105": -1.47, "H106": 0.69, "sum over the atoms from the gas": -0.12}, "gap_eV": {"r²SCAN+rVV10": 6.12, "HSE06-D3(BJ)": 7.24}, "dipole_e_Å": -0.56}, {"state": "the path's end", "is": "a minimum", "lengths_Å": {"Si74–O105": 1.64, "O63–H106": 0.97, "O105–H106": 1.98, "Si74–O63": 3.34}, "stiff_vibrations_per_cm": [3478, 3658, 3827, 3837], "bonded_neighbours_Å": {"O63": "H106 0.97, Si48 1.62", "Si74": "O98 1.62, O77 1.62, O102 1.63, O105 1.64", "O105": "H107 0.96, Si74 1.64", "H106": "O63 0.97"}, "bader_charges_e": {"O63": -1.48, "Si74": 3.23, "O105": -1.5, "H106": 0.69, "sum over the atoms from the gas": -0.1}, "gap_eV": {"r²SCAN+rVV10": 6.37, "HSE06-D3(BJ)": 7.46}, "dipole_e_Å": -0.25}]}, "structures": {"about": "Positions in Å of the reacting groups and the atoms that hold them, with the vacuum along +z. The minima and saddles are r²SCAN+rVV10's. The slab is periodic in its plane, so two bonded atoms may be printed a cell apart.", "the path's start": "Si48 7.53 2.51 11.98; O63 6.71 3.07 13.24; Si74 6.61 2.52 14.78; O77 6.17 0.97 14.76; O98 5.59 3.46 15.61; O102 8.07 2.57 15.51; O105 2.99 2.99 15.01; H106 2.62 3.58 14.34; H107 2.93 2.11 14.62", "saddle 1": "Si48 7.56 2.52 11.92; O63 6.62 3.19 13.11; Si74 6.41 2.48 14.78; O77 6.25 0.86 14.86; O98 6.12 3.57 16.00; O102 8.08 2.46 15.02; O105 4.71 2.74 14.14; H106 5.53 3.13 13.10; H107 4.17 1.95 14.02", "saddle 2": "Si48 7.57 2.57 11.90; O63 6.67 3.39 13.04; Si74 6.33 2.29 14.73; O77 6.37 0.67 15.01; O98 6.06 3.39 15.94; O102 8.01 2.37 14.78; O105 4.80 2.32 13.98; H106 5.78 3.61 12.72; H107 4.25 1.55 14.12", "the path's end": "Si48 7.53 2.56 11.96; O63 6.87 3.33 13.22; Si74 6.35 1.71 16.10; O77 6.44 0.71 14.83; O98 5.78 0.97 17.42; O102 7.84 2.23 16.49; O105 5.40 2.92 15.53; H106 6.04 3.06 13.66; H107 5.36 3.74 16.03"}, "run_times": ["search for the lowest product with the learned potential PET-MAD and D3(BJ), 2 runs (104 to 107 atoms): 766 to 949 s each on 16 vCPUs (AMD EPYC).", "relaxations with the learned potential PET-MAD and D3(BJ) (104 atoms): 776 s on 8 vCPUs (AMD EPYC).", "search for the step's paths with the learned potential PET-MAD and D3(BJ) (107 atoms): 3,515 s on 16 vCPUs (Intel Xeon).", "starts for a second search with the learned potential PET-MAD and D3(BJ) (107 atoms): 582 s on 8 vCPUs (Intel Xeon).", "searches for saddles and their ends with a learned potential, and not DFT (107 atoms): 20 s on one shared H100.", "single points on a second search's paths with the learned potential PET-MAD and D3(BJ) (107 atoms): 121 s on 4 vCPUs (AMD EPYC).", "first guesses at the step's saddles with the learned potential PET-MAD and D3(BJ) (107 atoms): 600 s on 16 vCPUs (AMD EPYC).", "relaxations with a learned potential, and not DFT (107 atoms): 62 s on one shared H100.", "checks of the proposed structures with the learned potential PET-MAD and D3(BJ) (107 atoms): 61 s on 8 vCPUs (AMD EPYC).", "single points of a molecule or a capped cluster in HSE06-D3(BJ), ωB97M-V, r²SCAN+rVV10, in a triple-zeta basis, in PySCF, 6 runs (3 to 15 atoms): 12 to 127 s each on 8 vCPUs (AMD EPYC, Intel Xeon).", "CCSD(T) of a molecule or a capped cluster in a triple-zeta basis, with MP2 in a quadruple-zeta one, in PySCF, 2 runs (3 to 12 atoms): 6 to 102 s each on 8 vCPUs (AMD EPYC, Intel Xeon).", "CCSD(T) of a molecule or a capped cluster in a triple-zeta basis, with MP2 in a quadruple-zeta one, in PySCF, 4 runs (15 atoms): 176 to 277 s each on 16 vCPUs (AMD EPYC, Intel Xeon)."]}